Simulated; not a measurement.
{"formula": "BaCaGa", "space_group": "P4/nmm", "property": "a calculation that gave no result", "of": {"calculation": "magnetocrystalline anisotropy", "settings": {"functional": "r2SCAN", "self-consistent": false}}, "method": {"name": "magnetocrystalline anisotropy, for the crystal as relaxed in r²SCAN", "program": "dft"}, "caution": "The crystal's structure or ground state is in some doubt; see the notes after the results.", "structure": {"origin_choice": 2, "cell": {"a": 5.141, "c": 8.324}, "sites": [["Ba", "2c", 0.25, 0.25, 0.3666], ["Ca", "2a", 0.75, 0.25, 0], ["Ga", "2c", 0.25, 0.25, 0.7782]], "relaxed_in": "r²SCAN", "starting_structure": "a calculated one from the Alexandria database"}, "ground_state": {"method": "r²SCAN", "program": "dft", "energy_above_hull_meV_per_atom": 31, "magnetic_order": "ferromagnetic"}, "notes_on_the_results": {"notes": ["The anisotropy is not settled, since the spins' response to spin–orbit coupling could not be solved.", "The remaining notes are on the crystal's structure and ground state.", "DFT often gives a metal weak moments that the real one lacks, so this one's may not be real."]}, "run_times": {"this_calculation": ["r²SCAN single point with force-theorem magnetic anisotropy, stopped by an error (6 atoms, 216 k-points, spin-polarised): 19 s on 16 vCPUs (AMD EPYC)."]}}